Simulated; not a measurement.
{"formula": "CeNiNpS4", "space_group": "P2_1/m", "property": "magnetic ground state among collinear orders", "method": {"name": "r²SCAN", "program": "dft", "known_error": "On compounds of Ce, Yb and the actinides in our tests, it told rightly whether a magnet has a net moment or is an antiferromagnet in 29 of 41, and gave moments to 30 of 43 that have no magnetic order."}, "notes": ["The moments are spins alone, and a site's is that within a sphere whose radius is about 0.4 of its atom's shortest bond.", "A label such as S1 counts that element's sites, in the structure's order.", "The values with spin–orbit coupling rest on a further run, with no atom moved and the spins started along c. All the others leave it out. A small change in Ce's spin doesn't show that the coupling matters little.", "r²SCAN leaves the 4f electron of trivalent Ce at the Fermi level, which can make an insulator a metal. A partly filled 4f shell has several states in r²SCAN, and a calculation can end in one that is up to 0.1 eV per atom above the lowest.", "A partly filled 5f shell has several states in r²SCAN, and a calculation can end in one that is up to 0.1 eV per atom above the lowest, with another gap and another ranking of the magnetic orders.", "The moments on neptunium are the spins alone, without the orbital moment, which opposes the spin and is usually as large or larger. The real moments on neptunium, and their order, may be quite different, or they may vanish.", "Plain r²SCAN's moments in the antiferromagnetic metals that we tested were about right where the measured ones are large, but 1 to 2 μB too high where those are about 2 μB or less. Plain r²SCAN also gives moments, small or large, to many metals that have no magnetic order.", "r²SCAN puts the filled 5f levels of neptunium too high and the empty ones too low, which can close a gap.", "The moment on Ce is the spin alone, without the orbital moment, which opposes the spin and is usually larger."], "caution": "Some of these results are doubtful; see the notes after them.", "structure": {"cell": {"a": 6.535, "b": 5.776, "c": 7.895, "beta": 107.02}, "sites": [["Ce", "2e", 0.2317, 0.25, 0.4324], ["Ni", "2e", 0.7418, 0.25, 0.8161], ["Np", "2e", 0.2497, 0.25, 0.9411], ["S", "2e", 0.9226, 0.25, 0.0991], ["S", "2e", 0.928, 0.25, 0.6194], ["S", "4f", 0.4907, 0.5061, 0.7473]], "relaxed_in": "r²SCAN", "starting_structure": "a calculated one from the Alexandria database"}, "values": {"magnetic_order": "antiferromagnetic", "kind_of_order_is_decided_in_this_method": true, "net_moment_μB_per_formula_unit": 0.0, "site_moments_μB": {"Ce": [0.86, -0.86], "Ni": [0.3, -0.3], "Np": [3.48, -3.48], "S1": [0.05, -0.05], "S2": [0.04, -0.04], "S3": [0.04, -0.04, 0.01, -0.01]}, "with_spin_orbit": {"sizes_of_spin_moments_μB": {"Ce": 0.84, "Ni": 0.27, "Np": 3.3}}, "without_it_on_the_same_k_points": {"sizes_of_spin_moments_μB": {"Ce": 0.86, "Ni": 0.29, "Np": 3.48}}, "list_of_orders": [{"order": "spins opposed in all of the Ni–Np pairs at 3.18 Å, half at 3.48 Å, none at 3.62 Å, all of the Np–Np pairs at 5.81 Å, 1/4 of the Ni–Np pairs at 6.63 Å and none at 6.66 Å", "energy_meV_per_magnetic_atom": -37}, {"order": "the ground state's order (spins opposed in all of the Ni–Np pairs at 3.18 Å, half at 3.48 Å, all at 3.62 Å, all of the Np–Np pairs at 5.81 Å, 1/4 of the Ni–Np pairs at 6.63 Å and all at 6.66 Å)", "energy_meV_per_magnetic_atom": -36}, {"order": "spins opposed in all of the Ni–Np pairs at 3.18 Å, all at 3.48 Å, none at 3.62 Å, none of the Np–Np pairs at 5.81 Å, all of the Ni–Np pairs at 6.63 Å and none at 6.66 Å (0.5 μB on Ni)", "energy_meV_per_magnetic_atom": -34}, {"order": "Ce and Np opposed to Ni (spins opposed in all of the Ni–Np pairs at 3.18 Å, all at 3.48 Å, all at 3.62 Å, none of the Np–Np pairs at 5.81 Å, all of the Ni–Np pairs at 6.63 Å and all at 6.66 Å) (0.6 μB on Ni)", "energy_meV_per_magnetic_atom": -5.0}, {"order": "Ce and Np opposed to Ni (spins opposed in all of the Ni–Np pairs at 3.18 Å, all at 3.48 Å, all at 3.62 Å, none of the Np–Np pairs at 5.81 Å, all of the Ni–Np pairs at 6.63 Å and all at 6.66 Å) (0.5 μB on Ni)", "energy_meV_per_magnetic_atom": 0}, {"order": "Ce and Ni opposed to Np (spins opposed in all of the Ni–Np pairs at 3.18 Å, all at 3.48 Å, all at 3.62 Å, none of the Np–Np pairs at 5.81 Å, all of the Ni–Np pairs at 6.63 Å and all at 6.66 Å) (0.5 μB on Ni)", "energy_meV_per_magnetic_atom": 24}, {"order": "Ce and Ni opposed to Np (spins opposed in all of the Ni–Np pairs at 3.18 Å, all at 3.48 Å, all at 3.62 Å, none of the Np–Np pairs at 5.81 Å, all of the Ni–Np pairs at 6.63 Å and all at 6.66 Å) (0.7 μB on Ce and 0.4 μB on Ni)", "energy_meV_per_magnetic_atom": 60}]}, "ground_state": {"method": "r²SCAN", "program": "dft", "energy_above_hull_meV_per_atom": 79}, "notes_on_the_results": {"notes": ["By their coarse meshes of k-points, the list's energies can be several meV off.", "Np spins are opposed in half of the Np–Np pairs at 4.26 Å and in half at 4.65 Å. Ce spins are opposed in half of the Ce–Ce pairs at 4.43 Å and in half at 4.53 Å. The spins form (010) layers 2.9 Å apart, two up and two down.", "This is the lowest state found from 45 collinear starts. The list's distances and energies, per Ce or Np atom, are from rougher runs with fewer k-points, on the structure relaxed from parallel spins. With the two compared states relaxed and with the full k-points, this state lies 34 meV per Ce or Np atom below the state that parallel spins led to. The order that is lowest in the list has no final run to set against this one, so the pattern of the opposed spins is in doubt. Some spins of a parallel start turned over by themselves, so there is no relaxed parallel state to compare with. The list leaves out further states, from −33 up.", "In its magnetic order, a distortion strains the crystal by up to 0.4% and shifts atoms by up to 0.05 Å, which is averaged out in the structure that is given. Before that averaging, Np has 8 S at 2.77 to 3.14 Å."]}}